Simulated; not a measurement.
{"material": "SrHf₀.₂₅Sn₀.₇₅O₃/BaTiO₃ on BaTiO₃(001)", "family": "junctions of perovskite oxides", "design": {"substrate": "BaTiO3", "face": "001", "first": "SrHf0.25Sn0.75O3", "second": "BaTiO3"}, "junction": "SrHf₀.₂₅Sn₀.₇₅O₃/BaTiO₃ on BaTiO₃(001)", "structure": "perovskite", "substrate": "BaTiO₃", "face": "(001)", "method": {"program": "dft", "version": "0.2.0 for most permittivities and relaxations of superlattices", "settings": "PAW at 520 eV. Each layer is relaxed in r²SCAN as a strained bulk crystal. Its band edges are those of a dielectric-dependent hybrid, which is PBE0 with its share of exact exchange set once to the inverse of the layer's electronic permittivity in r²SCAN. r²SCAN adds the shifts from a finer k-mesh and from spin–orbit coupling. The potentials at the atoms of an r²SCAN superlattice line up the two layers, whose middles are held while the interfaces relax, and the barriers are the mean of its two interfaces'."}, "check_against_measurements": {"summary": "The barrier for holes was compared with five measured junctions (Schafranek et al., 2011; Treske et al., 2015; Baniecki et al., 2017; Kim et al., 2019; Hoffmann et al., 2026), which are too few for a verdict. Two of the five are photoemission values that their authors think 0.3 and 0.4 eV too small, and two more junctions were left out since laboratories disagree. Its mean error was 0.58 eV in a value, more than the measured values' mean size of 0.34 eV, and 0.43 eV in a change between two junctions, which beats predicting no change (0.73 eV) only through one of the five. Two barriers calculated as 1.1 eV were measured as 0.16 and 0.30 eV, and one calculated as −0.54 eV as 0.15 eV. HSE06, which hadn't been chosen beforehand, did better on the same five, with 0.37 eV in a value and 0.16 eV in a change. The barrier for electrons did worse than predicting no change, with a mean error of 1.2 eV on six junctions, whose values were derived from valence offsets and gaps, or from tunnelling fits that their authors call underestimates (Kim et al., 2017 and 2019; Cho et al., 2021). Alloys and the gaps are unchecked.", "properties": {"barrier for holes": {"bar": "missed, with too few cases, an error in a change of 0.43 eV, against a bar of 0.35 and 0.73 for predicting no change, and an error in a value of 0.58 eV, against a bar of 0.17", "least_change_taken_as_resolved": "0.75 eV"}}, "failed": {"barrier for electrons": "an error in a change of 0.83 eV, against a bar of 0.13 and 0.27 for predicting no change"}}, "warnings": "An alloy is one small ordered cell, the interfaces are undoped, and the atoms don't vibrate. Whether a layer could be grown, or would relax its strain, separate or take another structure, is untested. Each bulk layer keeps a centre of inversion, so a ferroelectric is calculated unpolarised. The superlattice's free planes can polarise. In five junctions with a titanate, barring their moves in the plane changed the r²SCAN line-up by up to 0.05 eV. Relaxed in the DFT code's r²SCAN, eleven alloys' lattice constants lay from 0.1% below to 0.8% above the interpolated ones, so an alloy's strains can be out by that much. Two B cations in equal amounts are in rock-salt order, whose gap may be far from a random alloy's. The layers share an AO plane at one interface and a BO₂ plane at the other, and the barriers are the mean of the two. Those planes leave no charge even where the cations' valences differ, so any electron gas is left out.", "definitions": "The barrier for electrons is the second layer's conduction edge less the first's, and that for holes is the first's valence edge less the second's. Of the four methods, the last is the result, and the only one that the check against measurements speaks of. The substrate only sets the lattice in the plane. Strain is positive under tension, against a lattice that in an alloy is interpolated linearly between calculated ones.", "barriers_from_the_first_layer_into_the_second_eV": {"r²SCAN": {"electrons": -1.241, "holes": -0.338}, "HSE06": {"electrons": -1.082, "holes": -0.419}, "dielectric-dependent hybrid": {"electrons": -1.358, "holes": -0.952}, "that hybrid with spin–orbit coupling": {"electrons": -1.372, "holes": -0.959}}, "calculated_alignment": "straddling (type I)", "layers": [{"material": "SrHf₀.₂₅Sn₀.₇₅O₃", "is_an_ordered_model_of_an_alloy": true, "strains_along_the_cell_vectors_in_the_plane_percent": [-1.53, -1.53], "principal_strains_in_the_plane_percent": [-1.53, -1.53], "strain_along_the_growth_percent": 1.19, "mean_bonds_A": {"Hf–O": 2.061, "Sn–O": 2.05}, "mean_B_O_B_angles_degrees": {"in the plane": 156.8, "across the plane": 161.3}, "electronic_permittivity_r2scan": 3.93, "share_of_exact_exchange": 0.255, "orbitals_of_the_edges_r2scan": {"valence": {"O 2p": 0.993}, "conduction": {"O 2s": 0.245, "O 2p": 0.185, "Hf 6s": 0.029, "Sn 5s": 0.408, "Sr 4s": 0.009, "Sr 5s": 0.117}}, "gap_eV": {"r²SCAN": 3.752, "HSE06": 4.722, "dielectric-dependent hybrid": 5.513, "that hybrid with spin–orbit coupling": 5.518}, "structure_before_relaxing_A": {"symbols": ["O", "O", "O", "O", "O", "O", "O", "O", "O", "O", "O", "O", "Hf", "Sn", "Sn", "Sn", "Sr", "Sr", "Sr", "Sr"], "cell": [[5.649, 0.0, 0.0], [0.0, 5.649, 0.0], [0.0, 0.0, 8.189605]], "positions": [[1.271025, 1.553475, -0.204724], [4.095525, 1.271025, 0.204724], [1.553475, 4.377975, -0.204724], [4.377975, 4.095525, 0.204724], [0.282473, 0.0, 2.047401], [2.542027, 2.8245, 2.047401], [1.271025, 1.553475, 4.299526], [4.095525, 1.271025, 3.890079], [1.553475, 4.377975, 4.299526], [4.377975, 4.095525, 3.890079], [-0.282473, 0.0, 6.142204], [3.106973, 2.8245, 6.142204], [0.0, 0.0, 0.0], [2.8245, 2.8245, 0.0], [0.0, 0.0, 4.094803], [2.8245, 2.8245, 4.094803], [2.8245, 0.0, 2.047401], [0.0, 2.8245, 2.047401], [2.8245, 0.0, 6.142204], [0.0, 2.8245, 6.142204]]}, "structure_after_relaxing_A": {"symbols": ["O", "O", "O", "O", "O", "O", "O", "O", "O", "O", "O", "O", "Hf", "Sn", "Sn", "Sn", "Sr", "Sr", "Sr", "Sr"], "cell": [[5.649, 0.0, 0.0], [0.0, 5.649, 0.0], [-0.001883, 0.02162, 8.210661]], "positions": [[1.189332, 1.669317, 7.965077], [3.998646, 1.189564, 0.245578], [1.648471, 4.481056, 7.965084], [4.457786, 4.001303, 0.245585], [0.318555, 0.061629, 2.061763], [2.477785, 2.898366, 2.061143], [1.189515, 1.644604, 4.370149], [4.012608, 1.201765, 3.834503], [1.634509, 4.468855, 4.376159], [4.457603, 4.026016, 3.840512], [5.328562, -0.040008, 6.148898], [3.169333, 2.772255, 6.149519], [-0.0, -0.0, 0.0], [2.8245, 2.8245, 0.0], [-0.000941, 0.01081, 4.105331], [2.823559, 2.83531, 4.105331], [2.844009, -0.142506, 2.061966], [-0.031684, 2.688547, 2.064655], [2.803108, 0.164126, 6.148696], [0.029802, 2.982073, 6.146006]]}}, {"material": "BaTiO₃", "is_an_ordered_model_of_an_alloy": false, "strains_along_the_cell_vectors_in_the_plane_percent": [0.0, 0.0], "principal_strains_in_the_plane_percent": [0.0, 0.0], "strain_along_the_growth_percent": -0.01, "mean_bonds_A": {"Ti–O": 1.997}, "mean_B_O_B_angles_degrees": {"in the plane": 180.0, "across the plane": 180.0}, "electronic_permittivity_r2scan": 6.04, "share_of_exact_exchange": 0.165, "orbitals_of_the_edges_r2scan": {"valence": {"O 2p": 1.0}, "conduction": {"Ti 3d": 1.0}}, "gap_eV": {"r²SCAN": 2.173, "HSE06": 3.222, "dielectric-dependent hybrid": 3.203, "that hybrid with spin–orbit coupling": 3.187}, "structure_before_relaxing_A": {"symbols": ["O", "O", "O", "O", "O", "O", "O", "O", "O", "O", "O", "O", "Ti", "Ti", "Ti", "Ti", "Ba", "Ba", "Ba", "Ba"], "cell": [[5.649, 0.0, 0.0], [0.0, 5.649, 0.0], [0.0, 0.0, 7.988]], "positions": [[1.271025, 1.553475, -0.199722], [4.095525, 1.271025, 0.199722], [1.553475, 4.377975, -0.199722], [4.377975, 4.095525, 0.199722], [0.282418, 0.0, 1.997], [2.542082, 2.8245, 1.997], [1.271025, 1.553475, 4.193722], [4.095525, 1.271025, 3.794278], [1.553475, 4.377975, 4.193722], [4.377975, 4.095525, 3.794278], [-0.282418, 0.0, 5.991], [3.106918, 2.8245, 5.991], [0.0, 0.0, 0.0], [2.8245, 2.8245, 0.0], [0.0, 0.0, 3.994], [2.8245, 2.8245, 3.994], [2.8245, 0.0, 1.997], [0.0, 2.8245, 1.997], [2.8245, 0.0, 5.991], [0.0, 2.8245, 5.991]]}, "structure_after_relaxing_A": {"symbols": ["O", "O", "O", "O", "O", "O", "O", "O", "O", "O", "O", "O", "Ti", "Ti", "Ti", "Ti", "Ba", "Ba", "Ba", "Ba"], "cell": [[5.649, 0.0, 0.0], [0.0, 5.649, 0.0], [0.0, 0.0, 7.987592]], "positions": [[1.412402, 1.412211, 7.987475], [4.236902, 1.412289, 0.000116], [1.412098, 4.236711, 7.987475], [4.236598, 4.236789, 0.000116], [0.000198, -4.3e-05, 1.996898], [2.824302, 2.824457, 1.996898], [1.412402, 1.412211, 3.993912], [4.236902, 1.412289, 3.99368], [1.412098, 4.236711, 3.993912], [4.236598, 4.236789, 3.99368], [5.648802, 4.3e-05, 5.990694], [2.824698, 2.824543, 5.990694], [0.0, 0.0, -0.0], [2.8245, 2.8245, -0.0], [-0.0, 0.0, 3.993796], [2.8245, 2.8245, 3.993796], [2.824537, -9e-06, 1.996898], [-3.7e-05, 2.824491, 1.996898], [2.824463, 9e-06, 5.990694], [3.7e-05, 2.824509, 5.990694]]}}], "superlattice": {"thicknesses_A": {"BaTiO₃": 22.0, "SrHf₀.₂₅Sn₀.₇₅O₃": 26.7}, "atoms_held": [1, 3, 6, 8, 11, 14, 17, 20, 23, 26, 29, 31, 34, 36, 39, 42, 45, 48, 51, 53, 56, 59, 63, 66, 70, 73, 76, 79, 82, 85, 89, 92, 95, 98, 102, 105, 108, 111, 115, 118], "structure_before_relaxing_A": {"symbols": ["O", "O", "O", "O", "O", "O", "O", "O", "O", "O", "O", "O", "O", "O", "O", "O", "O", "O", "O", "O", "O", "O", "O", "O", "O", "O", "O", "O", "O", "O", "O", "O", "O", "Ti", "Ti", "Ti", "Ti", "Ti", "Ti", "Ti", "Ti", "Ti", "Ti", "Ti", "Ba", "Ba", "Ba", "Ba", "Ba", "Ba", "Ba", "Ba", "Ba", "Ba", "Ba", "O", "O", "O", "O", "O", "O", "O", "O", "O", "O", "O", "O", "O", "O", "O", "O", "O", "O", "O", "O", "O", "O", "O", "O", "O", "O", "O", "O", "O", "O", "O", "O", "O", "O", "O", "O", "O", "O", "O", "Hf", "Hf", "Hf", "Sn", "Sn", "Sn", "Sn", "Sn", "Sn", "Sn", "Sn", "Sn", "Sn", "Sr", "Sr", "Sr", "Sr", "Sr", "Sr", "Sr", "Sr", "Sr", "Sr", "Sr", "Sr", "Sr"], "cell": [[5.649, 0.0, 0.0], [0.0, 5.649, 0.0], [-0.00612, 0.070265, 48.650526]], "positions": [[1.406282, 1.482476, 48.650409], [1.412402, 1.412211, 7.987475], [1.412402, 1.412211, 15.975067], [4.236902, 1.412289, 7.987708], [4.236902, 1.412289, 15.9753], [1.405978, 4.306976, 48.650409], [1.412098, 4.236711, 7.987475], [1.412098, 4.236711, 15.975067], [4.236598, 4.236789, 7.987708], [4.236598, 4.236789, 15.9753], [0.000198, 5.648957, 1.996898], [0.000198, 5.648957, 9.98449], [0.000198, 5.648957, 17.972082], [2.824302, 2.824457, 1.996898], [2.824302, 2.824457, 9.98449], [2.824302, 2.824457, 17.972082], [1.412402, 1.412211, 3.993912], [1.412402, 1.412211, 11.981504], [1.412402, 1.412211, 19.969096], [4.236902, 1.412289, 3.99368], [4.236902, 1.412289, 11.981272], [4.236902, 1.412289, 19.968864], [1.412098, 4.236711, 3.993912], [1.412098, 4.236711, 11.981504], [1.412098, 4.236711, 19.969096], [4.236598, 4.236789, 3.99368], [4.236598, 4.236789, 11.981272], [4.236598, 4.236789, 19.968864], [-0.000198, 5.649043, 5.990694], [-0.000198, 5.649043, 13.978286], [2.824698, 2.824543, 5.990694], [2.824698, 2.824543, 13.978286], [2.824698, 2.824543, 21.965878], [-0.0, -0.0, 0.0], [-0.0, 5.649, 7.987592], [-0.0, 5.649, 15.975184], [2.8245, 2.8245, 7.987592], [2.8245, 2.8245, 15.975184], [-0.0, 5.649, 3.993796], [-0.0, 5.649, 11.981388], [-0.0, 5.649, 19.96898], [2.8245, 2.8245, 3.993796], [2.8245, 2.8245, 11.981388], [2.8245, 2.8245, 19.96898], [2.824537, 5.648991, 1.996898], [2.824537, 5.648991, 9.98449], [2.824537, 5.648991, 17.972082], [-3.7e-05, 2.824491, 1.996898], [-3.7e-05, 2.824491, 9.98449], [-3.7e-05, 2.824491, 17.972082], [2.824463, 5.649009, 5.990694], [2.824463, 5.649009, 13.978286], [3.7e-05, 2.824509, 5.990694], [3.7e-05, 2.824509, 13.978286], [3.7e-05, 2.824509, 21.965878], [1.190744, 1.653102, 23.772959], [1.188861, 1.674722, 31.98362], [1.186978, 1.696342, 40.194281], [3.998175, 1.194969, 24.264121], [3.996292, 1.216589, 32.474782], [3.994409, 1.238209, 40.685443], [3.998646, 1.189564, 0.245578], [1.649883, 4.464841, 23.772966], [1.648, 4.486461, 31.983627], [1.646117, 4.508081, 40.194288], [4.457315, 4.006708, 24.264128], [4.455432, 4.028328, 32.474789], [4.453549, 4.049948, 40.68545], [4.457786, 4.001303, 0.245585], [0.318084, 0.067034, 26.080306], [0.316201, 0.088654, 34.290967], [0.314318, 0.110274, 42.501628], [2.477314, 2.903771, 26.079686], [2.475431, 2.925391, 34.290347], [2.473548, 2.947011, 42.501008], [1.189044, 1.650009, 28.388692], [1.187161, 1.671629, 36.599353], [1.185278, 1.693249, 44.810014], [4.012137, 1.20717, 27.853046], [4.010254, 1.22879, 36.063707], [4.008371, 1.25041, 44.274368], [1.634038, 4.47426, 28.394702], [1.632155, 4.49588, 36.605363], [1.630272, 4.5175, 44.816024], [4.457132, 4.031421, 27.859055], [4.455249, 4.053041, 36.069716], [4.453366, 4.074661, 44.280377], [5.329974, 5.592777, 21.95678], [5.328091, 5.614397, 30.167441], [5.326208, 5.636017, 38.378102], [5.324325, 5.657637, 46.588763], [3.168862, 2.77766, 30.168062], [3.166979, 2.79928, 38.378723], [3.165096, 2.8209, 46.589384], [-0.000471, 5.654405, 24.018543], [-0.002354, 5.676025, 32.229204], [-0.004237, 5.697645, 40.439865], [2.824029, 2.829905, 24.018543], [2.822146, 2.851525, 32.229204], [2.820263, 2.873145, 40.439865], [2.8245, 2.8245, -0.0], [-0.001412, 5.665215, 28.123874], [-0.003295, 5.686835, 36.334535], [-0.005178, 5.708455, 44.545196], [2.823088, 2.840715, 28.123874], [2.821205, 2.862335, 36.334535], [2.819322, 2.883955, 44.545196], [2.843538, 5.511899, 26.080509], [2.841655, 5.533519, 34.29117], [2.839772, 5.555139, 42.501831], [5.616845, 2.693952, 26.083198], [5.614962, 2.715572, 34.293859], [5.613079, 2.737192, 42.50452], [2.80452, 0.147911, 21.956578], [2.802637, 0.169531, 30.167239], [2.800754, 0.191151, 38.3779], [2.798871, 0.212771, 46.588561], [0.029331, 2.987478, 30.164549], [0.027448, 3.009098, 38.37521], [0.025565, 3.030718, 46.585871]]}, "structure_after_relaxing_A": {"symbols": ["O", "O", "O", "O", "O", "O", "O", "O", "O", "O", "O", "O", "O", "O", "O", "O", "O", "O", "O", "O", "O", "O", "O", "O", "O", "O", "O", "O", "O", "O", "O", "O", "O", "Ti", "Ti", "Ti", "Ti", "Ti", "Ti", "Ti", "Ti", "Ti", "Ti", "Ti", "Ba", "Ba", "Ba", "Ba", "Ba", "Ba", "Ba", "Ba", "Ba", "Ba", "Ba", "O", "O", "O", "O", "O", "O", "O", "O", "O", "O", "O", "O", "O", "O", "O", "O", "O", "O", "O", "O", "O", "O", "O", "O", "O", "O", "O", "O", "O", "O", "O", "O", "O", "O", "O", "O", "O", "O", "O", "Hf", "Hf", "Hf", "Sn", "Sn", "Sn", "Sn", "Sn", "Sn", "Sn", "Sn", "Sn", "Sn", "Sr", "Sr", "Sr", "Sr", "Sr", "Sr", "Sr", "Sr", "Sr", "Sr", "Sr", "Sr", "Sr"], "cell": [[5.649, 0.0, 0.0], [0.0, 5.649, 0.0], [-0.00612, 0.070265, 48.650526]], "positions": [[1.387741, 1.435123, 48.469512], [1.412402, 1.412211, 7.987475], [1.467792, 1.433015, 15.975884], [4.236902, 1.412289, 7.987708], [4.294331, 1.394103, 15.984853], [1.364944, 4.332013, 48.465253], [1.412098, 4.236711, 7.987475], [1.467799, 4.219875, 15.972817], [4.236598, 4.236789, 7.987708], [4.295747, 4.255519, 15.982686], [0.045526, 5.634356, 1.997231], [0.000198, 5.648957, 9.98449], [0.01892, 5.644962, 17.973279], [2.778676, 2.805951, 2.015807], [2.824302, 2.824457, 9.98449], [2.8113, 2.829748, 17.971071], [1.394549, 1.364417, 4.003602], [1.412402, 1.412211, 11.981504], [1.383956, 1.374529, 20.010934], [4.257826, 1.360059, 3.97468], [4.236902, 1.412289, 11.981272], [4.196823, 1.433231, 19.937965], [1.432328, 4.187381, 4.005566], [1.412098, 4.236711, 11.981504], [1.371931, 4.266913, 20.022361], [4.214113, 4.182385, 3.9773], [4.236598, 4.236789, 11.981272], [4.16533, 4.242244, 19.961554], [-0.004745, 5.636941, 6.005383], [-0.000198, 5.649043, 13.978286], [2.829657, 2.812165, 5.987983], [2.824698, 2.824543, 13.978286], [2.887187, 2.774817, 21.924199], [-0.028223, 0.013022, -0.103461], [0.0, 5.649, 7.987592], [-0.096486, 5.649541, 15.977111], [2.8245, 2.8245, 7.987592], [2.724375, 2.826328, 15.979743], [0.006569, 5.753517, 3.960277], [0.0, 5.649, 11.981388], [0.093138, 5.661, 19.974554], [2.818347, 2.927987, 4.013262], [2.8245, 2.8245, 11.981388], [2.933393, 2.833841, 19.97843], [2.823394, 5.667821, 1.995294], [2.824537, 5.648991, 9.98449], [2.825553, 5.653155, 17.966472], [-0.00257, 2.851274, 1.99604], [-3.7e-05, 2.824491, 9.98449], [0.00392, 2.829078, 17.968737], [2.82658, 5.667636, 6.002069], [2.824463, 5.649009, 13.978286], [-0.001922, 2.841176, 6.00187], [3.7e-05, 2.824509, 13.978286], [0.027287, 2.843533, 21.920869], [1.18687, 1.648826, 23.976373], [1.188861, 1.674722, 31.98362], [1.184057, 1.698942, 40.205173], [3.999291, 1.183052, 24.154742], [3.996292, 1.216589, 32.474782], [3.988206, 1.23098, 40.678034], [4.298654, 1.396396, -0.002595], [1.694691, 4.495634, 23.829119], [1.648, 4.486461, 31.983627], [1.650168, 4.510602, 40.203617], [4.460586, 3.997095, 24.208724], [4.455432, 4.028328, 32.474789], [4.460598, 4.041902, 40.677297], [4.257953, 4.291541, -0.007856], [0.260156, 0.018788, 26.094324], [0.316201, 0.088654, 34.290967], [0.282935, 0.099675, 42.502803], [2.539332, 2.919826, 26.095867], [2.475431, 2.925391, 34.290347], [2.505653, 2.939034, 42.497433], [1.180695, 1.658496, 28.358818], [1.187161, 1.671629, 36.599353], [1.132535, 1.73441, 44.75404], [4.001867, 1.19488, 27.867288], [4.010254, 1.22879, 36.063707], [3.977165, 1.20793, 44.345384], [1.642735, 4.482056, 28.391428], [1.632155, 4.49588, 36.605363], [1.67387, 4.555482, 44.76466], [4.477476, 4.011358, 27.914244], [4.455249, 4.053041, 36.069716], [4.482949, 4.038381, 44.358284], [5.504442, 5.658008, 21.92298], [5.335479, 5.624763, 30.17454], [5.326208, 5.636017, 38.378102], [5.445902, 5.692905, 46.616571], [3.160969, 2.768389, 30.175367], [3.166979, 2.79928, 38.378723], [3.056858, 2.842386, 46.571078], [0.023431, 5.637278, 24.032354], [-0.002354, 5.676025, 32.229204], [-0.007942, 5.696802, 40.438794], [2.817107, 2.822318, 24.033245], [2.822146, 2.851525, 32.229204], [2.823876, 2.872352, 40.434714], [2.826715, 2.831719, -0.052268], [-0.006616, 5.661757, 28.135699], [-0.003295, 5.686835, 36.334535], [0.006747, 5.698661, 44.550387], [2.830687, 2.844004, 28.135541], [2.821205, 2.862335, 36.334535], [2.804507, 2.87104, 44.536704], [2.831308, 5.540265, 26.06092], [2.841655, 5.533519, 34.29117], [2.834437, 5.558974, 42.509529], [5.63211, 2.707009, 26.103832], [5.614962, 2.715572, 34.293859], [5.617669, 2.741903, 42.51523], [2.869473, 0.034713, 21.862376], [2.805399, 0.167549, 30.168781], [2.800754, 0.191151, 38.3779], [2.825864, 0.117504, 46.642029], [0.029317, 2.98359, 30.164139], [0.027448, 3.009098, 38.37521], [-0.011494, 2.94705, 46.64227]]}}, "run_times": ["r²SCAN relaxation of a strained layer in the DFT code, 4 runs (20 atoms): 22 to 129 s each on 16 vCPUs (AMD EPYC, Intel Xeon).", "r²SCAN bands and permittivity of a strained layer in the DFT code, 2 runs (20 atoms): 106 to 122 s each on 16 vCPUs (Intel Xeon).", "r²SCAN, HSE06, dielectric-dependent hybrid and spin–orbit levels of a strained layer in the DFT code, 2 runs (20 atoms): 122 to 163 s each on 16 vCPUs (AMD EPYC).", "r²SCAN relaxation of the superlattice (120 atoms): 425 s on 16 vCPUs (Intel Xeon)."]}